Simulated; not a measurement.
{"subject": "Segregation of Cu in place of Al to the Σ5 (310)[001] symmetric tilt boundary of CuAl2 (θ phase)", "series": ["Guests in place of Al at the Σ5 (310)[001] symmetric tilt boundary of CuAl2 (θ phase), in which the guest changes", "Cu in place of Al at the grain boundaries of CuAl2 (θ phase), in which the boundary changes"], "method": "Plane-wave PAW r²SCAN, at a cutoff of 450 eV, with no spin–orbit coupling, zero-point energy or entropy. The periodic cell has 168 sites and one guest for every 0.91 nm² of the boundary, 9.6 Å from its images. Its size is fixed, and its second boundary, whose atoms are held, is 13.4 Å away. The learned potential PET-MAD proposed forms at the boundary from 66 starts. r²SCAN relaxed 7 of those forms, mostly the likeliest to be lowest. The perfect crystal, in a cell of 96 sites, was searched likewise. A guest beside a vacancy wasn't tried, and a large one may lie lower there. Relaxations ran to 0.015 eV/Å, looser than the program's default, on 4 k-points with a Gaussian smearing of 0.25 eV. Each energy is a single point on 23 k-points, at a smearing of 0.15 eV, with a search for lower electronic states, extrapolated to no smearing. In those the program solves a few k-points and interpolates to the rest, which isn't its default, and the search's trials take a coarser mesh. The other cells' meshes are about as dense. The other methods are such single points on r²SCAN's lowest structures, scaled to their own volume of CuAl2: PBEsol (360 eV, lengths × 1.0011) and RPBE (360 eV, lengths × 1.0199). Neighbours are an element's atoms up to 1.25 times as far as its nearest. A segregation energy is a form's energy less that of the guest's lowest form in the perfect crystal, so a negative one means that the boundary binds it. Whether the guest would dissolve or precipitate isn't tested.", "known_errors": "In our tests on 6 cases in conducting compounds, twice the area moved the lowest segregation energy by 0.03 eV on average (3% of the mean size, and at most 0.05 eV), and the change in the work of separation by 0.02 eV on average (2% of the mean size, and at most 0.03 eV). Harder searches on other potentials found a form over 0.05 eV lower, in the bulk or at the boundary, in 1 of 20 random cases, and on the faces in 1 of 20. The wider cells were of NiAl, RuAl and TiN, the searches were in those, ZrN and TaN, and neither had a silicide or an antisite.", "lab_check": "Too few measurements could be compared to pass or fail our segregation energies in conducting compounds. Against the only one, a loosely measured free energy in NiAl, r²SCAN bound the guest too strongly, by 438% of the measured size.", "clean_boundary": {"method": "r²SCAN", "crystal": "θ phase", "sigma": 5, "disorientation_deg": 36.87, "energy_J_m2": 0.273, "excess_volume_A": 0.07, "work_of_separation_J_m2": 2.49, "roomiest_hole_radius_A": 1.96, "roomiest_hole_radius_in_the_bulk_A": 1.85, "repeat_in_coincidence_cells": 1, "found_by": "A search of 829 trials on interatomic potentials, ranked by the learned PET-MAD, varied the grains' slide, the boundary's number of atoms and its repeat, at the crystal's composition. r²SCAN relaxed the lowest candidates, and this is the lowest of those that ended soundly, or the simplest that ties with it."}, "in_the_perfect_crystal": [{"form": "in place of Al", "r²SCAN": {"site_without_the_guest": {"neighbours": "4 Cu at a mean 2.56 Å and 11 Al at a mean 3.04 Å", "Voronoi_volume_A3": 15.6}, "guest_to_neighbours_A": {"Cu": [2.57, 2.57, 2.57, 2.57], "Al": [2.62, 2.72, 2.73, 3.05, 3.06, 3.06, 3.06, 3.12, 3.12, 3.21, 3.21]}, "guest_Voronoi_volume_A3": 15.1, "largest_move_of_the_host_A": 0.12, "guest_Bader_charge_e": -0.35}}], "at_the_boundary": [{"form": "in place of Al, on the plane (the tightest site)", "such_places_per_nm2": 2.2, "r²SCAN": {"site_without_the_guest": {"neighbours": "4 Cu at a mean 2.38 Å and 9 Al at a mean 2.93 Å", "Voronoi_volume_A3": 13.7}, "guest_off_that_site_A": 0.64, "guest_to_neighbours_A": {"Al": [2.44, 2.44, 2.51, 2.52, 2.52], "Cu": [2.49, 2.49, 2.49, 2.5]}, "guest_Voronoi_volume_A3": 12.8, "largest_move_of_the_host_A": 0.12, "guest_Bader_charge_e": -1.36, "segregation_energy_eV": -0.58}}, {"form": "in place of Al, on the plane", "such_places_per_nm2": 2.2, "r²SCAN": {"site_without_the_guest": {"neighbours": "2 Cu at a mean 2.54 Å and 11 Al at a mean 2.90 Å", "Voronoi_volume_A3": 15.5}, "guest_to_neighbours_A": {"Cu": [2.51, 2.57], "Al": [2.51, 2.51, 2.74, 2.74, 2.84, 2.84, 2.87, 2.91, 2.91, 3.11]}, "guest_Voronoi_volume_A3": 14.4, "largest_move_of_the_host_A": 0.28, "guest_Bader_charge_e": -1.01, "segregation_energy_eV": -0.36}}, {"form": "in place of Al, on the plane (the roomiest site)", "such_places_per_nm2": 2.2, "r²SCAN": {"site_without_the_guest": {"neighbours": "7 Al at a mean 2.88 Å and 4 Cu at a mean 2.83 Å", "Voronoi_volume_A3": 17.2}, "guest_to_neighbours_A": {"Al": [2.52, 2.53, 2.67, 2.7, 2.98, 3.0, 3.01], "Cu": [2.88, 2.89, 2.93, 2.94]}, "guest_Voronoi_volume_A3": 16.3, "largest_move_of_the_host_A": 0.24, "guest_Bader_charge_e": -0.59, "segregation_energy_eV": -0.32}}, {"form": "in place of Al, 2.3 Å from the plane", "such_places_per_nm2": 4.39, "r²SCAN": {"site_without_the_guest": {"neighbours": "4 Cu at a mean 2.53 Å and 9 Al at a mean 2.99 Å", "Voronoi_volume_A3": 15.4}, "guest_to_neighbours_A": {"Al": [2.53, 2.66, 2.71, 2.73, 3.08, 3.09, 3.11, 3.13], "Cu": [2.55, 2.55, 2.56, 2.56]}, "guest_Voronoi_volume_A3": 14.8, "largest_move_of_the_host_A": 0.24, "guest_Bader_charge_e": -0.45, "segregation_energy_eV": -0.19}}, {"form": "in place of Al, 1.7 Å from the plane", "such_places_per_nm2": 4.39, "r²SCAN": {"site_without_the_guest": {"neighbours": "4 Cu at a mean 2.59 Å and 11 Al at a mean 3.04 Å", "Voronoi_volume_A3": 15.9}, "guest_off_that_site_A": 0.61, "guest_to_neighbours_A": {"Cu": [2.51, 2.52, 2.55, 2.55], "Al": [2.54, 2.59, 2.6, 2.7, 2.72, 2.97, 3.0]}, "guest_Voronoi_volume_A3": 13.7, "largest_move_of_the_host_A": 1.14, "guest_Bader_charge_e": -0.73, "segregation_energy_eV": -0.16}}, {"form": "in place of Al, 2.2 Å from the plane", "such_places_per_nm2": 4.39, "r²SCAN": {"site_without_the_guest": {"neighbours": "4 Cu at a mean 2.56 Å and 10 Al at a mean 3.02 Å", "Voronoi_volume_A3": 15.7}, "guest_to_neighbours_A": {"Cu": [2.55, 2.56, 2.56, 2.57], "Al": [2.66, 2.7, 2.7, 2.71, 3.1, 3.12, 3.12, 3.14, 3.15, 3.28]}, "guest_Voronoi_volume_A3": 15.0, "largest_move_of_the_host_A": 0.22, "guest_Bader_charge_e": -0.38, "segregation_energy_eV": -0.12}}], "lowest_form": {"segregation_energy_eV": {"r²SCAN": -0.58, "PBEsol": -0.57, "RPBE": -0.52}, "agreement": "The methods agree on the sign. In r²SCAN, PBEsol and RPBE the boundary binds the guest. They span 0.06 eV, or 10% of the largest."}, "cohesion": {"method": "The cell is parted at a cut whose work is within 3% of the least that was found for the clean boundary, by 13 Å of vacuum, with a dipole correction, and relaxed. The change in the work of separation is the guest's energy on the faces less that in its lowest form at the boundary (Rice and Wang's measure), so a positive one strengthens it and a negative one embrittles it. This is ideal brittle parting, with no plasticity, and it matters only as far as the guest gathers there. r²SCAN relaxed 6 of the potential's forms on the faces.", "lab_check": "Too few measurements could be compared to pass or fail our changes to cohesion in conducting compounds. r²SCAN had the right sign for 0 of 2 guests that mechanical tests find to strengthen NiAl's boundaries, or for 2 of 2 with the guest left where the cut finds it. No other compound was checked.", "with_the_guest_in_its_lowest_form_on_or_just_under_either_face": {"form": "in place of Al, 0.3 Å beneath the outermost plane of a face that ends in Al and Cu", "r²SCAN": {"site_without_the_guest": {"neighbours": "2 Cu at a mean 2.58 Å and 4 Al at a mean 2.70 Å"}, "guest_off_that_site_A": 0.38, "guest_to_neighbours_A": {"Al": [2.41, 2.43, 2.43, 2.5], "Cu": [2.51, 2.51]}, "largest_move_of_the_host_A": 0.09, "guest_Bader_charge_e": -1.46, "change_in_work_function_eV": 0.04, "segregation_energy_eV": -0.4}, "change_in_work_of_separation_eV_per_guest": {"r²SCAN": 0.18, "PBEsol": 0.17, "RPBE": 0.07}, "at_this_coverage": {"r²SCAN": {"J_m2": 0.03, "percent_of_the_clean_work": 1.3}}, "agreement": "The methods agree on the sign. In r²SCAN, PBEsol and RPBE it raises the work of separation of the boundary. They span 0.11 eV, or 61% of the largest."}, "with_the_guest_left_where_that_cut_finds_it": "the same form"}, "structure": {"about": "The lowest form at the boundary, relaxed in r²SCAN, in Å, from the guest outwards. The boundary is normal to z.", "cell": [[9.599, 0.0, 0.0], [-2.4, 9.489, 0.0], [0.0, 0.0, 26.702]], "atoms": "Cu 0.00 0.00 0.00; Al -2.39 -0.49 0.00; Al 2.39 -0.49 0.00; Cu -1.21 1.10 -1.88; Cu 1.21 1.10 1.88; Cu -1.21 1.10 1.88; Cu 1.21 1.10 -1.88; Al 0.01 -2.51 0.00; Al 0.00 -1.08 -2.28; Al 0.00 -1.08 2.28; Al -2.38 2.47 0.00; Al 2.38 2.47 0.00; Al 0.01 3.28 1.62; Al 0.01 3.28 -1.62; Al -2.42 -2.95 -1.51; Al -2.42 -2.95 1.51; Al 2.42 -2.96 -1.51; Al 2.42 -2.96 1.52; Cu -3.57 1.11 -1.98; Cu 3.57 1.11 1.98; Cu -3.57 1.11 1.98; Cu 3.57 1.10 -1.98; Al -2.39 -0.44 -3.59; Al -2.39 -0.44 3.59; Al 2.39 -0.43 3.59; Al 2.39 -0.43 -3.59; Al 0.00 1.36 -4.15; Al 0.00 1.36 4.15; Cu -1.20 -2.70 -3.77; Cu 1.21 -2.69 3.77; Cu -1.20 -2.70 3.77; Cu 1.21 -2.69 -3.78; Al -4.80 0.63 0.00; Cu -1.20 -4.70 0.00; Cu 1.20 -4.71 0.00; Al 0.00 -4.35 2.24; Al 0.00 -4.35 -2.24; Al -2.38 2.72 -3.48; Al -2.38 2.72 3.48; Al 2.39 2.72 3.48; Al 2.39 2.72 -3.48; Al 4.80 -2.44 0.00; Al 4.80 -1.09 2.27; Al 4.80 -1.09 -2.27; Al 0.01 -1.06 5.36; Al 0.01 -1.06 -5.36; Cu -3.59 -2.70 -3.79; Cu -3.60 -2.70 3.79; Cu 3.60 -2.70 3.79; Cu 3.60 -2.70 -3.79; Cu -3.61 -4.69 0.00; Cu 3.61 -4.70 0.00; Al -4.80 3.29 -1.62; Al -4.80 3.29 1.62; Al 0.00 4.56 -4.05; Al 0.00 4.56 4.05; Al -2.38 0.78 5.98; Al -2.39 0.78 -5.98; Al 2.41 0.78 5.98; Al 2.41 0.78 -5.98; Al -4.80 1.37 -4.20; Al -4.80 1.37 4.20; Cu -1.19 3.03 -5.70; Cu -1.19 3.03 5.70; Cu 1.20 3.02 5.70; Cu 1.21 3.02 -5.70; Al 4.80 -4.36 2.25; Al 4.80 -4.36 -2.25; Al 0.01 -4.22 -5.45; Al 0.01 -4.22 5.45; Al -2.38 -2.42 -6.04; Al -2.39 -2.42 6.04; Al 2.41 -2.42 6.04; Al 2.41 -2.42 -6.04; Al 4.81 -1.07 5.37; Al 4.81 -1.07 -5.37; Cu -3.59 3.04 -5.71; Cu -3.59 3.03 5.71; Cu 3.61 3.04 -5.71; Cu 3.61 3.04 5.72; Al 0.01 1.46 7.33; Al 0.02 1.46 -7.33; Cu -1.18 -0.79 7.60; Cu -1.18 -0.79 -7.60; Cu 1.22 -0.79 7.61; Cu 1.22 -0.79 -7.61; Al -4.80 4.55 -4.06; Al -4.80 4.55 4.06; Al 4.80 -4.22 5.46; Al 4.80 -4.22 -5.46; Al 0.03 -3.03 7.87; Al 0.02 -3.03 -7.87; Cu -3.58 -0.79 7.61; Cu -3.58 -0.79 -7.61; Cu 3.62 -0.79 7.61; Cu 3.62 -0.79 -7.61; Al 0.02 4.66 7.28; Al 0.02 4.66 -7.28; Al -4.78 1.46 -7.33; Al -4.79 1.46 7.33; Al -2.38 3.31 7.95; Al -2.38 3.31 -7.95; Al 2.42 3.31 7.95; Al 2.42 3.31 -7.95; Al -2.37 0.88 9.13; Al -2.37 0.88 -9.13; Al 2.43 0.88 9.13; Al 2.43 0.88 -9.13; Al 4.82 -3.03 7.88; Al 4.82 -3.03 -7.88; Al 0.03 -0.50 9.82; Al -2.37 -2.31 9.26; Al 0.03 -0.50 -9.83; Al -2.37 -2.31 -9.27; Al 2.42 -2.31 9.27; Al 2.43 -2.31 -9.27; Al -4.78 4.66 7.29; Al -4.78 4.66 -7.29; Al 0.03 2.68 9.72; Al 0.03 2.68 -9.72; Cu -1.18 -4.55 9.55; Cu -1.18 -4.55 -9.55; Cu 1.23 -4.55 9.55; Cu 1.23 -4.55 -9.55; Al 4.83 -0.50 9.82; Al 4.83 -0.50 -9.83; Al -4.77 2.68 9.72; Al -4.77 2.68 -9.73; Cu -3.57 -4.55 9.55; Cu -3.57 -4.55 -9.56; Cu 3.62 -4.55 -9.55; Cu 3.62 -4.55 9.55; Al 0.03 -2.89 11.10; Al 0.03 -2.89 -11.10; Cu -1.14 1.12 11.36; Cu -1.14 1.12 -11.37; Cu 1.20 1.12 11.36; Cu 1.20 1.12 -11.37; Al -2.37 3.33 11.07; Al -2.37 3.33 -11.08; Al 2.43 3.33 11.07; Al 2.43 3.33 -11.07; Cu -3.60 1.12 11.36; Cu -3.60 1.12 -11.37; Cu 3.66 1.12 11.36; Cu 3.66 1.12 -11.37; Al -2.37 -1.07 11.71; Al -2.37 -1.07 -11.71; Al 2.43 -1.07 11.71; Al 2.43 -1.07 -11.71; Al 4.83 -2.89 11.10; Al 4.83 -2.89 -11.10; Al -2.37 -4.30 11.84; Al -2.37 -4.30 -11.84; Al 2.43 -4.30 11.84; Al 2.43 -4.30 -11.84; Al 0.03 -0.23 13.35; Al 0.03 2.76 13.35; Cu -1.17 -2.56 13.35; Cu 1.23 -2.56 13.35; Al -2.37 1.61 13.35; Al 2.43 1.61 13.35; Cu -3.57 -2.56 13.35; Cu 3.63 -2.56 13.35; Al 4.83 -0.23 13.35; Al -2.37 4.68 13.35; Al 2.43 4.68 13.35; Al -4.77 2.76 13.35"}, "run_times": ["relaxations with the learned potential PET-MAD, which propose the guest's sites, 3 runs (96 to 168 atoms): 46 to 226 s each on 16 vCPUs (AMD EPYC, Intel Xeon).", "r²SCAN relaxation, 20 runs (96 to 168 atoms): 84 to 730 s each on 8 vCPUs (AMD EPYC, Intel Xeon).", "r²SCAN single point, with a search for lower electronic states, in the DFT code, 2 runs (96 atoms): 320 to 375 s each on 8 vCPUs (AMD EPYC).", "PBEsol stresses of the perfect crystal, for its lattice, in the DFT code (6 atoms): 51 s on 16 vCPUs (AMD EPYC).", "PBEsol single point, with a search for lower electronic states, in the DFT code, 2 runs (96 atoms): 158 to 243 s each on 8 vCPUs (AMD EPYC, Intel Xeon).", "RPBE stresses of the perfect crystal, for its lattice, in the DFT code (6 atoms): 49 s on 16 vCPUs (AMD EPYC).", "RPBE single point, with a search for lower electronic states, in the DFT code, 2 runs (96 atoms): 138 to 444 s each on 8 vCPUs (AMD EPYC, Intel Xeon).", "r²SCAN single point, with a search for lower electronic states, in the DFT code, 10 runs (168 atoms): 464 to 1,667 s each on 16 vCPUs (AMD EPYC, Intel Xeon).", "PBEsol single point, with a search for lower electronic states, in the DFT code, 4 runs (168 atoms): 178 to 584 s each on 16 vCPUs (AMD EPYC, AMD EPYC 9R45, Intel Xeon).", "RPBE single point, with a search for lower electronic states, in the DFT code, 4 runs (168 atoms): 336 to 512 s each on 16 vCPUs (AMD EPYC, Intel Xeon, Intel Xeon 6975P-C)."]}